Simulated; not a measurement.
{"molecule": "SnO2", "what": "The cross section and rate for the ionisation of tin dioxide by electrons, with its polarisability, in the gas", "formula": "O2Sn", "about": "Each species is calculated as one molecule in vacuum, in its lowest form found. Molecules are chosen to fill series, and some have never been made.", "series": ["The ions of MO2, in the gas"], "method": {"structure": "The lowest form found of the neutral, a singlet, from starts that the learned potential OrbMol-v2 proposed. It was relaxed in ωB97X-D3(BJ), in PySCF.", "cross_section": "The binary-encounter-Bethe (BEB) model of Kim and Rudd (Phys. Rev. A 50, 3954), a formula with no fitted constant, on the binding and kinetic energies of Hartree–Fock orbitals from PySCF 2.15.1. Those are in def2-TZVP. The level with the largest share (76%) of the orbital that ωB97X-D3(BJ)'s ion lacks is moved to ωB97M-V's vertical ionisation energy, as is any that lies above that, and the others keep Hartree–Fock's energies, which are often too deep. The rates depend strongly on those levels, so they're rougher than the peak. It's the total over all the ions that a collision gives, but leaves out excitation followed by autoionisation. Orbitals of like energies are listed together. Atoms beyond Ne have that basis uncontracted, and SBKJC core potentials, after Huo and Kim (Chem. Phys. Lett. 319, 576). Ionisation from those cores is left out.", "on_G₀W₀'s_levels": "The same sum, on ωB97X-D3(BJ)'s orbitals in that basis, with their binding energies from PySCF's G₀W₀ (density-fitted, by analytic continuation), and with no level moved. Each estimates a band of the photoelectron spectrum, without spin–orbit coupling, though beyond about 20 eV a real band often breaks up into satellites. Levels that DFT puts deeper than 40 eV only keep DFT's energies, and are marked so. A level's make-up is Löwdin's, in the free atoms' orbitals.", "dipole_and_polarisability": "ωB97M-V without its VV10 term, in PySCF, with all electrons in x2c-TZVPPall and diffuse functions. The polarisability is the electronic part alone, from the dipole in small static fields."}, "checks_against_measurements": ["On 13 measured peak cross sections of main-group molecules (etchants, CO2 and halides of Si, Ga, Ge and Sn), BEB on Hartree–Fock's levels is off by a mean of 1.54 Å² (20.6%), and it misses the limits that were set beforehand (20% in values, 50% in their differences, and 85% of those with the right sign). Its mean signed error is -9.8%, and its largest is 3.71 Å². Its differences between related molecules are 38% off, and 10 of the 11 that are clearly not zero have the right sign. On those 13, BEB on G₀W₀'s levels is off by 22.7%, and misses the limits too. On 7 more (alcohols, oxides of nitrogen and C2H2), which are too few to judge, the two are off by 12.5% and 20.6%, or 16.1% and 19.5% with a rough value for SiMe4.", "The rates, and the cross sections away from the peak, aren't checked.", "On 240 measured photoelectron bands up to 20 eV, of 50 small closed-shell molecules with no metal (matched in order), G₀W₀ is off by a mean of 0.24 eV (1.6%) and at most 1.0 eV, which passes the limit of 3% that was set beforehand. On 58 measured first bands of closed shells, many with heavy atoms, G₀W₀ is off by a mean of 0.15 eV (1.3%) and at most 0.5 eV, which passes the limit of 3% that was set beforehand. Radicals' aren't checked.", "On 16 measured polarisabilities (of hydrides, halides, three metallocenes and OsO4), ωB97M-V is off by a mean of 0.31 Å³ (3.6%), which passes the limit of 6% that was set beforehand, as do its trends. It had no case like this one, so this counts as unchecked."], "vertical_ionisation_energy_eV": {"ωB97M-V": 11.04, "PBE0-D3(BJ)": 10.78, "r²SCAN-D4": 10.66, "B2GP-PLYP-D3(BJ)": 11.25, "CCSD(T)": 11.1}, "Hartree–Fock_orbitals_[binding_eV,kinetic_eV,electrons]": [[12.4, 57.5, 4, "moved to the ionisation energy"], [12.8, 54.5, 2], [13.6, 50.2, 4], [16.1, 38.2, 2], [33.5, 74.5, 4], [559.5, 794.8, 4]], "BEB_cross_section_Å²": {"12 eV": 0.137, "15 eV": 0.832, "20 eV": 2.31, "30 eV": 4.31, "50 eV": 6.01, "70 eV": 6.49, "100 eV": 6.45, "200 eV": 5.3, "500 eV": 3.21, "1000 eV": 1.97}, "its_peak": {"eV": 81, "Å²": 6.53}, "BEB_rate_coefficient_for_Maxwellian_electrons_m³_per_s": {"kT = 2 eV": {"value": 1.1e-16, "with_the_methods'_highest_and_lowest_ionisation_energies": [1e-16, 1.4e-16]}, "kT = 3 eV": {"value": 1.1e-15, "with_the_methods'_highest_and_lowest_ionisation_energies": [1e-15, 1.2e-15]}, "kT = 5 eV": {"value": 7.9e-15, "with_the_methods'_highest_and_lowest_ionisation_energies": [7.6e-15, 8.5e-15]}, "kT = 10 eV": {"value": 4.3e-14, "with_the_methods'_highest_and_lowest_ionisation_energies": [4.2e-14, 4.5e-14]}}, "on_G₀W₀'s_levels": {"G₀W₀_levels_[binding_eV,kinetic_eV,electrons,make-up]": [[11.0, 59.4, 4, "99% O 2p"], [12.1, 48.5, 4, "78% O 2p, 20% Sn 5p"], [12.4, 59.2, 2, "91% O 2p"], [15.1, 40.6, 2, "49% O 2p, 37% Sn 5s"], [28.1, 74.7, 4, "82% O 2s"], [523.1, 794.0, 4, "100% O 1s", "DFT's"]], "BEB_cross_section_Å²": {"12 eV": 0.145, "15 eV": 1.11, "20 eV": 2.76, "30 eV": 4.87, "50 eV": 6.69, "70 eV": 7.15, "100 eV": 7.07, "200 eV": 5.77, "500 eV": 3.47, "1000 eV": 2.13}, "its_peak": {"eV": 78, "Å²": 7.18}, "BEB_rate_coefficient_for_Maxwellian_electrons_m³_per_s": {"kT = 2 eV": 1.5e-16, "kT = 3 eV": 1.4e-15, "kT = 5 eV": 9.5e-15, "kT = 10 eV": 5e-14}, "agreement": "Its first level, at 10.97 eV, is 1% below ωB97M-V's vertical ionisation energy. Its peak is 10% above that on Hartree–Fock's levels, and its rate at kT = 3 eV is 26% above theirs."}, "in_ωB97M-V": {"dipole_moment_D": 0.01, "mean_polarisability_Å³": 6.15}, "atoms_in_ωB97X-D3(BJ)_Å": "Sn 0.000 0.000 0.000; O -1.474 0.477 0.903; O 1.476 -0.477 -0.901", "run_times": ["ωB97X-D3(BJ) relaxations of a neutral species, with its vibrations, and its single points in four functionals and with spin–orbit coupling, and its ions at that structure, its Hartree–Fock orbitals and its dipole in small fields, in PySCF (3 atoms): 148 s on 4 vCPUs (Intel Xeon).", "ωB97X-D3(BJ) single points of a neutral and its cation, with the neutral's Hartree–Fock orbitals and G0W0 levels, in PySCF (3 atoms): 24 s on 4 vCPUs (Intel Xeon)."]}